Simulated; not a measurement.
{"fragment": "CHCCHCHCHC", "formula": "C6H4", "face": "Cu(111)", "about": "Part of a network of reactions for the thermal atomic layer deposition of Cu on itself. The slab was cut from the crystal at rev-vdW-DF2's lattice (a = 3.608 Å), and is 6.2 Å thick, with its lowest 50% of atoms held. In rev-vdW-DF2's tests of this slab with Cl, CO and an adatom, a finer k-mesh than the energies' moved an energy of adsorption by up to 0.02 eV (1.4%), a wider cell (where the site was the same) by 0.03 eV (2.2%), and more held layers by 0.04 eV (3.0%), where the percentages are of those energies' mean size.", "method": "Plane-wave PAW DFT. rev-vdW-DF2 made the structures and vibrations, from starts that learned potentials proposed, and r²SCAN+rVV10, optB88-vdW and RPBE are single points on those structures. optB88-vdW is close kin to rev-vdW-DF2, so their agreement shows little, and RPBE has no dispersion, so it binds large fragments too weakly. A star marks what is adsorbed. Each fragment is alone in its cell on a clean face, where a film that grows is crowded and rough. Energies are electronic, with no zero-point energy unless they say so. The slab is Cu64, with its lowest 32 atoms held, in a cell of 0.90 nm² by 25 Å, with a dipole correction. Its k-mesh is 2×2 shifted for structures and 4×4 shifted for energies, which are extrapolated from a Gaussian smearing of 0.2 eV. Each energy had a search for lower electronic states. rev-vdW-DF2's also tested for a magnet, and the other methods have spin only where it found one. Free molecules and solids were relaxed in rev-vdW-DF2 too, in cells and meshes of their own, and each method has one cutoff for them and the slab. Atoms count as bonded within 1.22 times the sum of their covalent radii plus 0.1 Å, and hollows of different stacking aren't told apart. Wavenumbers are with the slab held still, so by the reduced mass the stretch of a bond to one of its atoms is too low, by up to about half where that atom is much the lighter.", "search": "The learned potential PET-MAD relaxed 112 starts, which were made by docking it at random sites. It then tried 96 changes to the lowest. Another learned potential relaxed 144 more starts. DFT relaxed 2 of the proposed structures.", "known_errors": ["Against 9 binding energies of H, O and small molecules on Ru, Rh and Ir, derived from measurements, the mean absolute error was 0.33 eV (29% of the mean size) in rev-vdW-DF2, 0.49 (43%) in r²SCAN+rVV10, 0.33 (29%) in optB88-vdW and 0.29 (25%) in RPBE. In rev-vdW-DF2, all of them were too strong. RPBE's error is mostly that of NH₃ and two alkanes, which it binds too weakly or not at all. In rev-vdW-DF2, 7 differences between them of over 0.2 eV (0.61 on average) were 25% off, and 100% had the right sign. So rev-vdW-DF2 missed our pass mark (0.2 eV and 25%, with differences under 50% off and 85% right in sign). Trends between faces are barely tested. No measured case had a halogen, a precursor or a large ligand, or was on Mo or a compound.", "A random 75 early fragments were searched again, about three times as hard and from another seed. In rev-vdW-DF2 that found a state over 0.1 eV lower (3% of a mean formation energy) in 6 of them, by at most 0.8 eV. The larger ones among them had had about 50 to 65 starts on PET-MAD, where later ones have 112."], "first_starts_that_became_something_else_on_PET-MAD": {"cyclo[CCHCCHCHCH]*": 5, "CHCCHCHCCH*": 2, "CCHCHCHCHC*": 1}, "formation_energy_eV": {"reaction": "6 CH4(g) → CHCCHCHCHC* + 10 H2(g)", "rev-vdW-DF2": 8.74, "r²SCAN+rVV10": 9.25, "optB88-vdW": 8.75, "RPBE": 10.54, "range": "1.80 eV, 19% of their mean size (0.51 eV without RPBE)", "signs": "agree"}, "in_rev-vdW-DF2": {"bonded": "C to 3 Cu (×3)", "bonds_to_the_slab_Å": {"C1–Cu(s)": [1.94, 1.94, 1.97], "C8–Cu(s)": [2.04, 2.22, 2.23], "C9–Cu(s)": [2.01, 2.06, 2.07]}, "own_bonds_Å": {"C1–C2": 1.37, "C2–C4": 1.42, "C4–C6": 1.38, "C6–C8": 1.43, "C8–C9": 1.41}, "bader_charge_e": -1.11, "bader_charges_e": {"C1": -0.5, "C2": -0.01, "C4": -0.0, "C6": 0.0, "C8": -0.29, "C9": -0.43}, "work_function_eV": {"clean": 5.02, "with_it": 4.3}, "d_band_centre_of_the_bonded_atoms_when_clean_eV": -2.44, "largest_move_of_a_slab_atom_Å": 0.22, "wavenumbers_cm-1": "74 163 175 256 275 313 333 346 376 496 499 554 685 755 783 836 938 939 1044 1103 1191 1219 1236 1384 1425 1527 2927 2996 3005 3074", "poses_and_their_eV_above_it_on_the_structures_mesh": [["C to 3 Cu (×3)", 0.0], ["C to 3 Cu (×3)", 0.02]], "structure_Å": "C1 0.00 0.00 1.30; C2 -0.05 0.02 2.67; H3 0.77 -0.46 3.22; C4 -1.08 0.61 3.45; H5 -0.97 0.54 4.54; C6 -2.20 1.26 3.00; H7 -2.88 1.65 3.77; C8 -2.62 1.51 1.65; C9 -3.83 2.21 1.42; H10 -4.38 2.54 2.32; Cu(s) -0.03 -1.48 0.06; Cu(s) -1.40 0.81 0.18; Cu(s) 1.27 0.77 0.06; Cu(s) -3.94 0.65 0.08; Cu(s) -2.52 3.10 0.08; Cu(s) -5.09 2.94 0.04"}, "run_times": ["a search for a fragment's poses with the learned potential PET-MAD (74 atoms): 496 s on 16 vCPUs (Intel Xeon).", "relaxations with a learned potential, and not DFT (74 atoms): 23 s on one shared H100.", "rev-vdW-DF2 relaxation of a slab, 3 runs (64 to 74 atoms): 33 to 546 s each on 16 vCPUs (AMD EPYC, Intel Xeon).", "rev-vdW-DF2 single point on a slab, with a search for lower electronic states, 3 runs (64 to 74 atoms): 22 to 346 s each on 16 vCPUs (AMD EPYC).", "r²SCAN+rVV10 single point on a slab, with a search for lower electronic states, 2 runs (64 to 74 atoms): 210 to 405 s each on 16 vCPUs (AMD EPYC, Intel Xeon).", "optB88-vdW single point on a slab, with a search for lower electronic states, 2 runs (64 to 74 atoms): 73 to 108 s each on 16 vCPUs (Intel Xeon).", "RPBE single point on a slab, with a search for lower electronic states, 2 runs (64 to 74 atoms): 50 to 106 s each on 16 vCPUs (AMD EPYC, Intel Xeon).", "rev-vdW-DF2 force constants of an adsorbate by finite differences in the DFT code, 2 runs (74 atoms): 479 to 629 s each on 16 vCPUs (AMD EPYC)."]}